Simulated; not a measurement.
{"formula": "YMgAlSe4", "space_group": "Imma", "property": "point defect", "of": {"defect": "Li on Mg's site"}, "method": {"name": "HSE06 supercell at one k-point, with the atoms held where r²SCAN+rVV10 left them after a search in PBEsol, and corrected for its size", "program": "VASP 6.6.1, with our DFT code for the band gap and the permittivities, and pydefect 0.10.1 for the correction", "known_error": "Only two deep acceptors' levels were checked, which were 0.06 and 0.13 eV deeper than measured; it binds localised holes less deeply than our study in r²SCAN, by up to 2 eV in the widest gaps."}, "notes": ["Charges from +1 to −1 were calculated, in a supercell of 56 atoms whose images lie 11.1 Å apart. There, at one mean-value k-point, away from Γ, VASP relaxed eight defect structures with PBEsol, and then, with r²SCAN+rVV10, the best at each charge that the defect held. A relaxation stops, often at its first step in the second functional, once it is predicted to gain under 4 meV more in the first or 8 meV in the second, and that gain is counted. One that runs out of steps may have up to 50 meV left. The size correction (after Kumagai and Oba) uses a static permittivity of 11.8 to 13.5 by axis.", "Only the nearest neighbours are listed, so longer bonds may be left out."], "caution": "Some of these results are doubtful; see the notes after them.", "structure": {"cell": {"a": 7.867, "b": 7.874, "c": 11.121}, "sites": [["Y", "4c", 0.25, 0.25, 0.25], ["Mg", "4a", 0, 0, 0], ["Al", "4e", 0, 0.25, 0.619], ["Se", "8h", 0, 0.0065, 0.7524], ["Se", "8i", 0.2408, 0.25, 0.9963]], "relaxed_in": "r²SCAN+rVV10", "starting_structure": "a calculated one from the Alexandria database"}, "values": {"host_band_gap_eV": 1.4, "stable_charges": [0, -1], "further_charges_may_be_stable": true, "transition_levels": [{"charges": "0/-1", "above_valence_band_eV": null, "below_conduction_band_eV": null}]}, "ground_state": {"method": "r²SCAN+rVV10", "program": "our DFT code", "energy_above_hull_meV_per_atom": 58, "magnetic_order": "none"}, "notes_on_the_results": {"notes": ["VASP then ran HSE06 on two of the defect's structures and on the perfect cell, with the atoms held. Those are the states that were stable in r²SCAN or might become so, and the hybrid hasn't tested any other charge. The valence-band top is the perfect cell's highest level, moved by r²SCAN's step from its k-point to the true top, and the gap of 1.4 eV is HSE06's by our DFT code.", "As the Fermi level rises through the gap, the defect's charge goes from 0 to −1. (0/−1) isn't settled: at a charge of 0, the study in r²SCAN, with self-interaction taken out, traps its hole, and the hybrid binds it less than that study does, and by under 0.6 eV if at all, on a structure from that study. It isn't known whether the defect can turn positive.", "Counting from the valence-band top, the study from r²SCAN+rVV10's energies, in the same gap, has (0/−1) at 0.41 eV. That study's energy at a charge of 0 isn't plain r²SCAN's, whose self-interaction tends to spread a carrier. The trapped hole's energy is taken from its orbital, as calculated in the same structure without that carrier.", "At a charge of −1, it has 6 Se at 2.70 to 2.80 Å, where Mg had 6 Se at 2.74 Å.", "With self-interaction taken out, the study in r²SCAN traps a hole 0.41 eV from the valence-band top, at a charge of 0. Methods can differ by half an eV or more on such a carrier, even on one structure.", "These further numbers aren't settled. A state at a charge of 0 isn't counted, since a carrier is bound less than in r²SCAN with its self-interaction taken out. If it is counted, then by HSE06's own states, at 0 and −1, (0/−1) lies 0.18 eV above the valence-band top. The energy of so spread a hole depends on the cell. At its one k-point, the perfect crystal's highest filled level lies 0.10 eV below the valence-band top, and the hole gains up to 0.09 eV by exchange with itself.", "No starting structure put a second hole into the first one's distortion, so a state with two may lie lower than any here, which would deepen its level or add one.", "The remaining notes are on the crystal's structure and ground state.", "At its size, the gap in r²SCAN+rVV10 is typically 20 to 40% too narrow, by our tests, and can be under half the real one."]}, "run_times": {"this_property": ["Our DFT code, r²SCAN single point, 2 runs (14 atoms): 8 s (3×3×3 k-mesh) and 18 s (5×5×5 k-mesh) on 4 vCPUs (AMD EPYC).", "Our DFT code, r²SCAN single point with band energies (14 atoms, 3×3×3 k-mesh, bands at 47 k-points): 10 s on 16 vCPUs (AMD EPYC).", "Our DFT code, r²SCAN single point with band energies, 2 runs (14 atoms): 11 s (3×3×3 k-mesh, bands at 5 k-points) and 13 s (4×4×4 k-mesh, bands at 4 k-points) on 4 vCPUs.", "Our DFT code, HSE06 single point (14 atoms, 48 k-points): 2.2 min on 16 vCPUs (Intel Xeon).", "Our DFT code, r²SCAN DFPT Γ-point phonons, permittivity and Born charges with their ground state (14 atoms, 72 k-points, further k-points of its own for the field's response): 60 s on 16 vCPUs (AMD EPYC).", "pydefect, finite-size charge corrections, 12 runs: 2 to 4 s each on 4 vCPUs, summing to 28 s.", "Its runs, timed or not, include those on the perfect crystal, and the semilocal search for the defect's structures."]}}